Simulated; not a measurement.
{"material": "amorphous As₂₄Se₅₃Te₂₃", "family": "selector and phase-change alloys", "design": {"base": "Se", "second": "As", "second_percent": 24, "third": "Te", "third_percent": 23, "fourth": null, "fourth_percent": 0}, "nominal_atomic_percent": {"As": 24.0, "Se": 53.0, "Te": 23.0}, "method": "A learned potential (a NEP) cooled 6 melts of about 100 atoms (starting temperature 1200 K) at 0.7 K/ps, under 0.3 GPa, and another, PET-MAD, annealed them. r²SCAN+rVV10 then relaxed each glass's atoms and volume at 0 K. The melts were cooled under a load, which was chosen to bring six trial glasses near their measured densities. So fast a quench leaves more disorder than a real glass has, and the composition may really crystallise or unmix. VASP then calculated the cells in r²SCAN+rVV10 at one k-point, without spin. A cell counts as relaxed if no force is over 0.15 eV/Å. A learned potential proposes how the ions follow a strain or a field, and directions in which it slides are pinned. That can leave one cell's modulus a fifth too high. The moduli are Voigt's averages, an upper bound. Neighbours are counted within 0.4 Å of the sum of their covalent radii but not across four-membered rings, and their means are over the atoms. The mean bond length averages each kind of bond's median. The formation energy is from the elements' crystals and molecules, whose runs had their own cutoff and k-meshes, with no correction. The electrons' responses are plain r²SCAN's. The spectrum is of independent electrons on a finer mesh, with the empty bands raised by HSE06's shift. Tauc's line is fitted where α is 100,000 to 400,000 per cm. The index is at 1550 nm, from that spectrum alone. The index leaves out the defects' absorption, below the Tauc gap or under 0.25 eV in r²SCAN. A nearly gapless cell's index can be a fifth from the others'.", "check_against_measurements": {"summary": "Against measurements on chalcogenide films and glasses, this method's mean error, and its root-mean-square error in a change, were: density 3% low and 4% (32 cases, and 1 with no value); Young's modulus 14% low and 20% (32 cases); index 7% high and 11% (18 cases); dielectric constant κ 4% high and 24% (8 cases, and 2 with no value); Tauc gap 22% low and 29% (27 cases). Over amorphous materials of all sorts, they were 1% high and 2% for 50 bond lengths, and 1% high and 13% for 53 coordination numbers. Between like materials the Tauc gap did no better than predicting no change. There were too few cases to judge dielectric constant κ. No formation energy or thermal conductivity was compared.", "properties": {"density": {"bar": "met", "least_change_taken_as_resolved": "10%"}, "Young's modulus": {"bar": "missed, with an error in a change of 20%, against a bar of 13% and 44% for predicting no change", "least_change_taken_as_resolved": "22%"}, "refractive index": {"bar": "missed, with an error in a change of 11%, against a bar of 3.5% and 22% for predicting no change", "least_change_taken_as_resolved": "13%"}, "mean bond length": {"bar": "missed, with an error in a change of 2.7% among films, against a bar of 2% and 22% for predicting no change", "least_change_taken_as_resolved": "4%"}, "mean coordination number": {"bar": "missed, with an error in a change of 13% (15% among films), against a bar of 10% and 69% for predicting no change", "least_change_taken_as_resolved": "17%"}}, "failed": {"Tauc gap, between like materials": "an error in a change of 29%, against a bar of 9% and 24% for predicting no change"}}, "remarks": ["Tauc's line is fitted to the cells' mean r²SCAN spectrum of independent electrons, raised by that much, where α is 100,000 to 400,000 cm⁻¹."], "density_g_per_cm3": {"mean": 4.823, "standard_error": 0.018, "cells": 6}, "youngs_modulus_gpa": {"mean": 15.439, "standard_error": 1.062, "cells": 4}, "refractive_index": {"mean": 3.432, "standard_error": 0.033, "cells": 4}, "tauc_gap_ev": {"mean": 1.042, "standard_error": 0.058, "cells": 4}, "mean_coordination": {"mean": 2.313, "standard_error": 0.004, "cells": 6}, "mean_bond_length_angstrom": {"mean": 2.511, "standard_error": 0.004, "cells": 6}, "formation_energy_ev_per_atom": {"mean": 0.026, "standard_error": 0.002, "cells": 6}, "reuss_lower_bound_on_youngs_modulus_gpa": 12.565, "neighbours": {"As": {"As": {"number": 0.028, "median_distance_angstrom": 2.562}, "Se": {"number": 2.84, "median_distance_angstrom": 2.435}, "Te": {"number": 0.174, "median_distance_angstrom": 2.681}}, "Se": {"As": {"number": 1.286, "median_distance_angstrom": 2.435}, "Se": {"number": 0.214, "median_distance_angstrom": 2.368}, "Te": {"number": 0.5, "median_distance_angstrom": 2.591}}, "Te": {"As": {"number": 0.181, "median_distance_angstrom": 2.681}, "Se": {"number": 1.152, "median_distance_angstrom": 2.591}, "Te": {"number": 0.942, "median_distance_angstrom": 2.806}}}, "spectrum": {"note": "Near and below the gap it includes the defect states that so fast a quench leaves.", "photon_energy_ev": [0.5, 1.0, 1.5, 2.0, 2.5, 3.0, 3.5, 4.0], "epsilon_2": [13.605, 2.552, 3.427, 7.259, 10.475, 12.026, 12.079, 10.702]}, "notes_on_the_results": {"remarks": ["Cell 1 gave no response to a field. Its gap in r²SCAN is under 0.25 eV, which is too narrow for a finite field.", "Cell 1 gave no elastic constants. They came out unstable, which this method's noise can cause.", "Cell 2 gave no response to a field. Its gap in r²SCAN is under 0.25 eV, which is too narrow for a finite field.", "Cell 3 gave no response to a field. Its gap in r²SCAN is under 0.25 eV, which is too narrow for a finite field.", "Cell 4 gave no response to a field. Its gap in r²SCAN is under 0.25 eV, which is too narrow for a finite field.", "Cell 4 gave no elastic constants. They came out unstable, which this method's noise can cause.", "HSE06's highest filled and lowest empty levels at Γ, which may be a defect's, lie 0.30, 0.44, 0.37, 0.34 eV apart in the cells. It puts the six levels on each side of the gap 0.36 eV further apart, on average, than r²SCAN does.", "The cells' own indices are 3.500, 3.453, 3.343, 3.433, and those cells' mean density is 4.837 g/cm³."]}, "run_times": ["melt and quench on a learned NEP in LAMMPS, and an anneal on PET-MAD-S 1.6, 6 runs (100 atoms): 816 to 1,873 s each on 4 vCPUs (AMD EPYC).", "r²SCAN+rVV10 relaxation in VASP, 6 runs (100 atoms): 848 to 1,778 s each on 16 vCPUs (AMD EPYC, Intel Xeon).", "a step, with no result, 4 runs: 107 to 150 s each on 16 vCPUs (AMD EPYC).", "r²SCAN+rVV10 elastic constants in VASP, with no result, 2 runs: 979 to 1,595 s each on 16 vCPUs (AMD EPYC, Intel Xeon).", "HSE06 levels in VASP, 4 runs (100 atoms): 183 to 316 s each on 16 vCPUs (AMD EPYC, Intel Xeon).", "r²SCAN optical spectrum in VASP, 4 runs (100 atoms): 618 to 1,442 s each on 16 vCPUs (AMD EPYC).", "r²SCAN+rVV10 elastic constants in VASP, 4 runs (100 atoms): 631 to 2,516 s each on 16 vCPUs (AMD EPYC, Intel Xeon)."]}